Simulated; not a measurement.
{"formula": "Na2AuH5", "space_group": "I4mm", "property": "spin–orbit splittings at the band edges", "method": {"name": "r²SCAN with spin–orbit coupling", "program": "dft", "known_error": "In our tests on 11 semiconductors with no atom heavier than tellurium, r²SCAN's split-off energies were typically 5% under the measured ones (in Carrier and Wei, arXiv:cond-mat/0403409), while its gaps are usually too narrow, and its spin splittings have had only one test against measurement (Sakano et al., arXiv:1205.3005)."}, "notes": ["The bands, and so the gap, were made self-consistent with spin–orbit coupling, with no atom moved.", "Coordinates of k are in the reciprocal axes of the conventional cell.", "The remaining notes are on the crystal's structure and ground state.", "The gap in r²SCAN is typically 20 to 30% too narrow, by our tests."], "values": {"r²SCAN_gap_without_the_coupling_eV": 1.18, "r²SCAN_gap_with_the_coupling_eV": 1.2, "valence_top_at": "near k = (0.02, 0.02, 0)", "conduction_bottom_at": "near k = (0.49, 0.49, 0)", "valence_spin_splitting_meV": 18, "valence_spin_splitting_coefficient_α_eV_Å": 0.25, "conduction_spin_splitting_meV": 3, "conduction_spin_splitting_coefficient_α_eV_Å": 0.17}, "structure": {"cell": {"a": 5.056, "c": 7.77}, "sites": [["Na", "4b", 0, 0.5, 0], ["Au", "2a", 0, 0, 0.2483], ["H", "2a", 0, 0, 0.0098], ["H", "8c", 0.2275, 0.2275, 0.2684]], "relaxed_in": "r²SCAN", "starting_structure": "a calculated one from the Alexandria database"}, "ground_state": {"method": "r²SCAN", "program": "dft", "energy_above_hull_meV_per_atom": 39, "magnetic_order": "none"}, "notes_on_the_results": {"notes": ["Without the coupling, neither edge is a threefold level that lies clear of the other bands, so no split-off energy is given.", "Spins at the valence edge: the band's two branches lie 18 meV apart. The edge lies 0.037 Å⁻¹ from Γ, where time reversal makes them meet, and 4.7 meV higher than the band there. Near Γ they part by 2αk, with a linear coefficient α of 0.25 eV Å across [0 0 1] and next to nothing along it. The spins circle round the point at right angles to k, in Rashba's pattern. Their component along any one axis makes up at most 50% of their squared length, with each direction of k weighted by its splitting squared. Rashba's pattern makes up 100% of the spins' squared length, with the same weights.", "Spins at the conduction edge: the band's two branches lie 3.1 meV apart. The edge lies 0.009 Å⁻¹ from the zone-boundary point k = (0.5, 0.5, 0), where time reversal makes them meet, and under 1 meV lower than the band there. Near that point they part by 2αk, with a linear coefficient α of 0.17 eV Å along [1 1 0], 0.06 along [1 −1 0], and next to nothing at right angles to both. The spins mix Rashba's pattern with Dresselhaus's. Their component along any one axis makes up at most 89% of their squared length, with each direction of k weighted by its splitting squared. The points that are equivalent to it, or nearly, have other axes, and over them all the share is 50%. Rashba's pattern makes up 18% of the spins' squared length, with the same weights."]}, "run_times": {"this_property": ["r²SCAN+SOC single point with band energies (8 atoms, 5×5×5 k-mesh, with a search for the band edges over many further k-points): 6 s on 16 vCPUs (Intel Xeon)."]}}